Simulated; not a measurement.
{"formula": "La8PdAl2", "space_group": "C2/m", "property": "relaxed structure and formation energy", "method": {"name": "r²SCAN", "program": "dft", "known_error": "On alloys and other crystals with few anions or none in our tests, it missed measured formation enthalpies by 0.05 eV per atom and volumes by 1.5% on average. Its competing phases and elements may have used any of our builds. Put on one zero, their energies agreed within 0.13 meV per atom in nine of ten, but about one magnetic run in fifty ended in another state."}, "notes": ["The hull is built from a list of measured and predicted phases of these elements, in the same method. Most of those were relaxed by a learned potential and then loosely by DFT, which in a few left the potential's cell as it was.", "In our tests the cohesive energies of 22 transition metals missed by 0.4 eV per atom on average, and a compound carries its elements' errors in proportion.", "The states at the Fermi level are averaged over about 0.1 eV.", "A label such as La1 counts that element's sites, in the structure's order.", "The formation energy is relative to double hcp La, fcc Pd (ferromagnetic in r²SCAN, unlike the real metal; the moments lower that metal by about 10 meV per Pd atom) and fcc Al.", "Our list of phases has no other structure of this formula, so none was compared."], "structure": {"cell": {"a": 19.207, "b": 5.331, "c": 6.935, "beta": 106.01}, "sites": [["La", "4i", 0.0928, 0, 0.439], ["La", "4i", 0.1561, 0, 0.9496], ["La", "4i", 0.2883, 0, 0.7329], ["La", "4i", 0.4859, 0, 0.2151], ["Pd", "2a", 0, 0, 0], ["Al", "4i", 0.3202, 0, 0.289]], "relaxed_in": "r²SCAN", "before_relaxation": {"source": "a calculated one from the Alexandria database", "space_group": "C2/m", "cell": {"a": 19.149, "b": 5.288, "c": 6.981, "beta": 104.86}, "sites": [["La", "4i", 0.0935, 0, 0.4492], ["La", "4i", 0.1561, 0, 0.9579], ["La", "4i", 0.2905, 0, 0.7188], ["La", "4i", 0.4834, 0, 0.2174], ["Pd", "2a", 0, 0, 0], ["Al", "4i", 0.3178, 0, 0.2785]]}}, "values": {"formation_energy_eV_per_atom": -0.318, "energy_above_hull_meV_per_atom": 30, "cohesive_energy_eV_per_atom": 4.2, "band_gap_eV": 0.0, "states_at_fermi_level_per_eV_per_atom": 0.84, "unenhanced_sommerfeld_coefficient_mJ_per_K2_per_mol_of_atoms": 1.99, "density_g_per_cm3": 6.19, "volume_Å3_per_atom": 31.03, "magnetic_order": "none", "dimensions_of_bonding": 3, "is_polar": false, "nearest_neighbours_Å": {"La–Pd": 3.07, "La–La": 3.18, "La–Al": 3.23}, "neighbours": {"La1": "1 Pd at 3.07 Å, 8 La at 3.41 to 3.91 Å and 2 Al at 3.42 Å", "La2": "1 Pd at 3.11 Å, 3 Al (2 at 3.23 and 1 at 3.37 Å) and 7 La at 3.29 to 3.91 Å", "La3": "10 La at 3.29 to 4.31 Å and 4 Al (1 at 3.30, 2 at 3.36 and 1 at 3.73 Å)", "La4": "2 Pd at 3.10 Å, 10 La at 3.18 to 4.31 Å and 1 Al at 3.36 Å", "Pd": "8 La (2 at 3.07, 4 at 3.10 and 2 at 3.11 Å) [cube]", "Al": "10 La at 3.23 to 3.73 Å"}, "lowest_mixture_of_other_formulas": [{"formula": "La3Al", "space_group": "P6_3/mmc", "share_of_atoms": 0.667, "formation_energy_eV_per_atom": -0.259, "structure_is_from": "the Materials Project"}, {"formula": "La7Pd3", "space_group": "P6_3mc", "share_of_atoms": 0.303, "formation_energy_eV_per_atom": -0.534, "structure_is_from": "the Materials Project"}, {"formula": "LaAl", "space_group": "Cmcm", "share_of_atoms": 0.03, "formation_energy_eV_per_atom": -0.466, "structure_is_from": "the Materials Project"}], "energy_above_that_mixture_meV_per_atom": 30}, "notes_on_the_results": {"notes": ["DFT reaches this structure both by itself and after a learned potential has taken the relaxation's first steps. No distortion of lower symmetry was looked for, except any that an order of spins or orbitals brings, so the crystal may be unstable against one.", "No lower state came from starting with parallel or opposed spins."]}, "run_times": {"relaxation_and_ground_state": ["The learned potential PET-MAD, first guess at the structure, which DFT may not use (11 atoms): 11 s on 4 vCPUs (AMD EPYC).", "r²SCAN single point, 3 runs (11 atoms): from 21 s (120 k-points, light settings) to 43 s (36 k-points, spin-polarised) on 4 vCPUs (AMD EPYC), summing to 94 s.", "r²SCAN single point, 12 runs (11 atoms): from 16 s (280 k-points) to 31 s (120 k-points, spin-polarised, light settings) on 16 vCPUs (AMD EPYC), summing to 4.1 min.", "r²SCAN relaxation, 3 runs (11 atoms): from 14 s (48 k-points, 6 steps) to 29 s (144 k-points, 10 steps) on 16 vCPUs (AMD EPYC), summing to 61 s.", "r²SCAN single point with band energies (11 atoms, 144 k-points, bands at 225 k-points): 23 s on 16 vCPUs (AMD EPYC).", "Together these used 94 vCPU-minutes."]}}